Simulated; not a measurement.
{"what": "Modifying a surface, as before an etch: added I, on bare Ge(100), with buckled dimers (p(2×2))", "coverage": "8 I atoms in the cell, which is 6.3 per nm², or 1 for each (1×1) cell of the unreconstructed face", "series": "The coverage changes, through 2, 4, 6, 8, 10, 12 and 16 in the cell.", "method": "Plane-wave PAW DFT in our DFT code, with a smooth cutoff centred on 570 eV, a Γ-centred 3×3 mesh, a dipole correction, and Gaussian smearing of 0.02 eV, extrapolated to zero. Slabs and gases were relaxed in r²SCAN+rVV10. RPBE, rev-vdW-DF2 and HSE06 are single points on the r²SCAN+rVV10 structures and lattice, and of those only rev-vdW-DF2 has dispersion. The cell keeps the untreated lattice, so a modified layer can be strained. Energies have no zero-point, thermal or spin–orbit terms, and none is a barrier. Each slab's energy had a search for lower electronic states, spin-polarised ones included (a lighter one in HSE06). Each gas is the lowest of a few shapes, in each functional's own lowest spin, which needn't be the measured ground state.", "starting_surface": "Ge₅₆H₁₆, over 128.0 Å². The slab was cut from the bulk crystal, with 7 atomic layers and an H-capped back. The lowest 2 layers and their H are held. The p(2×2) buckling stands in for the real face's closely related c(4×2).", "search": "Basin hopping with short anneals, on the learned potentials PET-MAD-XS and PET-MAD-S (1.6), which have no spin, tried 7,549 structures, with the added atoms on the surface, in its bonds and beneath it. The lowest structures on like materials, from other starting surfaces, at a lower coverage (repeated at other sites) and with other added elements were also tried here, first on a learned potential. The surface's own atoms could move, but none was added or lost. A structure didn't count if a molecule had come off, if two like added atoms had bonded, if one lay among the held atoms, or if it stood over 6 Å above the starting top. DFT calculated 16 of them and relaxed 4, with PET-MAD-S choosing the optimiser's steps. The lowest in this cell needn't be the real surface's form, nor one that it can reach.", "known_errors": "This kind's check against measurements passed for structures, and missed for energies and levels. In r²SCAN+rVV10, 25 bond lengths of adatoms on metals, Si and Ge were off by a mean 1.3% (0.03 Å), and the commonest site was right in all 30 layers, though for I on Ni(100) the lowest structure was a rebuilt one, and not the measured overlayer. It overbound H, O, Cl and I on metals by a mean 12% of the bond to the free atom (0.41 eV in 14 cases, against a mark of 8%), and by 28% in the four with a halogen. On those 14, rev-vdW-DF2 erred by 12% and RPBE by 5%. They take the lowest calculated coverage, which can be below the measured one. In r²SCAN+rVV10, eight changes of a work function, ionisation energy or electron affinity were off by a mean 38% (0.51 eV, against a mark of 25%), and 11 of 12 measured signs were right. The largest error was 87% (2.6 eV), for O on diamond, where the search found a rebuilt layer that the real surface needn't have. No binding energy was checked on a semiconductor. Against nine measured enthalpies of reactions among main-group gases, the bare electronic energies were off by a mean 2% (0.16 eV) in r²SCAN+rVV10, 8% in RPBE, 5% in rev-vdW-DF2 and 2% in HSE06. Against four of tungsten's fluorides, which also lack spin–orbit coupling, r²SCAN+rVV10 overbound by a mean 7% (0.9 eV). Removal energies haven't been checked against measurements, and aren't etch rates. They can jump by several eV between coverages, with how well the hole heals. Of about 1,600 whose remaining atoms another calculation also reached, a fifth were over 10% lower with the rest in its lowest known form. RPBE's removal energies can be far below the others'. In one test each on Si, TiN and HfO₂, relaxing the slabs in RPBE at its own volume raised them by 1, 5 and 19% (up to 0.65 eV), which closed under a fifth of that difference. A second search, twice as hard and from another seed, ended over 0.05 eV a cell above or below the first in 3 of 78 plain overlayers, and in 33 of 76 rebuilt layers. Those 33 differed by a median 3% of the mean reaction energy (0.04 eV), and four by over 10%. On the same structures and one k-point, VASP differed from our DFT code by a mean 0.7% in both 173 reaction energies (0.01 eV) and 100 removal energies (0.03 eV).", "lowest_structure_in_r²SCAN+rVV10": "The added atoms lie on the surface, and break none of its back bonds.", "reaction_energies_eV (negative is downhill)": [{"reaction": "1/2 I₂(g) → I(surface)", "mean_from_the_starting_surface": {"r²SCAN+rVV10": -1.6, "RPBE": -0.96, "rev-vdW-DF2": -1.37, "HSE06": -1.33}, "methods_on_its_sign": "they agree", "mean_from_6_to_8_in_the_cell": {"r²SCAN+rVV10": -1.47, "RPBE": -0.63, "rev-vdW-DF2": -1.2, "HSE06": -1.11}}, {"reaction": "I(g) → I(surface)", "mean_from_the_starting_surface": {"r²SCAN+rVV10": -2.65, "RPBE": -1.96, "rev-vdW-DF2": -2.48, "HSE06": -2.37}, "methods_on_its_sign": "they agree"}, {"reaction": "HI(g) → I(surface) + 1/2 H₂(g)", "mean_from_the_starting_surface": {"r²SCAN+rVV10": -1.55, "RPBE": -0.92, "rev-vdW-DF2": -1.36, "HSE06": -1.26}, "methods_on_its_sign": "they agree"}], "taking_off_an_atom": {"about": "The energy to take one atom of the surface into the gas, alone or with ligands from within 5 Å. PET-MAD-S ranked up to 12 unlike atoms that have enough within that reach, mostly with only their own and the nearest others, and DFT relaxed what the easiest of those left behind. That had no further search, so each value is an upper bound on its reaction's energy in this cell. A lone atom was taken from a modified site. Bonds and moves are net changes, since a like atom can drop into the hole. Only these products were tried.", "from_this_surface": [{"leaves_as": "GeI(g)", "its_unpaired_electrons_in_r²SCAN+rVV10": 1, "energy_eV": {"r²SCAN+rVV10": 4.21, "RPBE": 2.43, "rev-vdW-DF2": 3.33, "HSE06": 3.81}, "methods_on_the_sign": "they agree", "bonds_cut": {"Ge–Ge": 3}, "net_bonds_gained_by_the_rest": {"Ge–I": 1}, "its_ligands": "It had 1 of its 1 ligand already.", "atoms_tried": 3, "largest_move_of_the_rest_Å": 1.43, "doubts": ["Some of these results are doubtful; see the notes after them."], "notes_on_the_results": {"doubts": ["It has little or no gap in r²SCAN+rVV10, and the mesh was chosen for a slab with one."]}}, {"leaves_as": "GeI₂(g)", "its_unpaired_electrons_in_r²SCAN+rVV10": 0, "energy_eV": {"r²SCAN+rVV10": 3.52, "RPBE": 1.06, "rev-vdW-DF2": 2.46, "HSE06": 2.76}, "methods_on_the_sign": "they agree", "bonds_cut": {"Ge–Ge": 3, "Ge–I": 1}, "net_bonds_gained_by_the_rest": {"Ge–I": 1}, "its_ligands": "It had 1 of its 2 ligands, and took 1 from other atoms.", "atoms_tried": 3, "largest_move_of_the_rest_Å": 1.04}, {"leaves_as": "GeI₄(g)", "its_unpaired_electrons_in_r²SCAN+rVV10": 0, "energy_eV": {"r²SCAN+rVV10": 4.85, "RPBE": 1.76, "rev-vdW-DF2": 3.81, "HSE06": 3.66}, "methods_on_the_sign": "they agree", "bonds_cut": {"Ge–Ge": 3, "Ge–I": 3}, "its_ligands": "It had 1 of its 4 ligands, and took 3 from other atoms.", "atoms_tried": 2, "largest_move_of_the_rest_Å": 1.08}], "from_the_starting_surface": [{"leaves_as": "Ge(g)", "its_unpaired_electrons_in_r²SCAN+rVV10": 2, "energy_eV": {"r²SCAN+rVV10": 5.17, "RPBE": 4.04, "rev-vdW-DF2": 4.58, "HSE06": 4.93}, "methods_on_the_sign": "they agree", "bonds_cut": {"Ge–Ge": 3}, "atoms_tried": 4, "largest_move_of_the_rest_Å": 0.74}]}, "the_modified_layer": {"about": "All in r²SCAN+rVV10, as means over each group. For the surface's own atoms, two numbers are the values before and after the modification. Bonds are judged by distance. A back bond joins two of the starting surface's atoms, other than H and terminal groups, and counts as broken once it's 25% longer or another atom has gone into it. ICOHP (more negative for a stronger covalent bond, and not a bond energy) and the bond order ICOBI come from our DFT code's own, still provisional projection, and compare only between bonds of the same elements. Bader's charges are left out where their basins are in doubt. Löwdin's depend on the projection, and show only trends.", "added_atoms": [{"atoms": "8 I, bonded to 1 Ge", "height_over_those_Å": 2.34, "Bader_charge_e": -0.28, "Löwdin_charge_e": -0.04, "I–Ge": {"length_Å": 2.521, "ICOHP_eV": -5.21, "ICOBI": 0.97}}], "lowest_and_highest_added_atom_over_the_starting_top_Å": [1.72, 2.15], "mean_distance_to_the_nearest_like_added_atom_Å": {"I": 3.9}, "the_surface's_atoms": [{"atoms": "8 Ge, bonded to 1 I of the added atoms", "rise_Å": 0.01, "Bader_charge_e": [0.07, 0.27], "change_of_Löwdin_charge_e": 0.07, "back_bonds_an_atom": {"before": 3.0, "kept": 3.0}, "kept_back_bonds": {"to": "Ge", "length_Å": [2.5, 2.474], "ICOHP_eV": [-4.86, -4.93], "ICOBI": [0.904, 0.836]}}], "broken_back_bonds_in_the_cell": 0}, "levels_eV": {"about": "The edges are the highest filled and lowest empty levels on the mesh, from the vacuum over the top face. The whole slab's are often states of its untreated back, so the upper half's take only levels with a third or more of their weight above about the starting slab's middle, and can jump by 1 eV or more as a level crosses that share. They are a thin slab's, which may be surface states, and aren't the bulk's ionisation energy or electron affinity.", "edges": {"r²SCAN+rVV10": {"before": {"whole_slab": [-4.97, -4.65], "upper_half": [-4.97, -4.65]}, "after": {"whole_slab": [-5.54, -4.41], "upper_half": [-5.54, -4.41]}}, "HSE06": {"before": {"whole_slab": [-5.07, -4.41], "upper_half": [-5.07, -4.41]}, "after": {"whole_slab": [-5.78, -4.23], "upper_half": [-5.78, -4.23]}}}, "rise_of_the_vacuum_level_over_the_held_atoms'_potential": {"r²SCAN+rVV10": 0.63, "RPBE": 0.65, "rev-vdW-DF2": 0.66, "HSE06": 0.74}}, "other_structures": {"others_that_r²SCAN+rVV10_relaxed_to_within_0.01_to_0.2_eV_a_cell": 1}, "structure": {"about": "Relaxed in r²SCAN+rVV10, in Cartesian Å, and without its 48 deepest atoms.", "cell": [[11.313, 0.0, 0.0], [0.0, 11.313, 0.0], [0.0, 0.0, 29.0]], "added": ["I 3.15 2.51 13.83", "I 8.17 3.15 13.83", "I 2.51 8.80 13.83", "I 8.80 8.17 13.83", "I 0.41 5.25 13.40", "I 6.06 10.91 13.40", "I 10.90 0.41 13.40", "I 5.25 6.06 13.40"], "others": ["Ge 2.25 9.06 11.33", "Ge 3.40 2.25 11.33", "Ge 9.06 7.91 11.33", "Ge 7.91 3.40 11.33", "Ge 10.84 6.13 11.21", "Ge 5.18 0.47 11.21", "Ge 0.47 10.84 11.21", "Ge 6.13 5.18 11.21", "Ge 4.15 9.94 10.01", "Ge 9.81 4.29 10.01", "Ge 1.37 7.16 10.01", "Ge 7.03 1.50 10.01", "Ge 7.16 7.03 10.01", "Ge 1.50 1.37 10.01", "Ge 9.94 9.81 10.01", "Ge 4.29 4.15 10.01", "Ge 5.66 8.48 8.71", "Ge 0.00 2.83 8.71", "Ge 2.83 5.66 8.71", "Ge 8.49 11.31 8.71", "Ge 2.83 11.31 8.47", "Ge 8.49 5.66 8.47", "Ge 0.00 8.48 8.47", "Ge 5.66 2.83 8.47"]}, "run_times": ["r²SCAN+rVV10 relaxation of the starting surface in our DFT code, with other functionals' single points (72 atoms): 644 s on 16 vCPUs (AMD EPYC).", "r²SCAN+rVV10 relaxations of a gas in our DFT code, with other functionals' single points, 8 runs (1 to 5 atoms): 29 to 745 s each on 8 vCPUs (AMD EPYC).", "r²SCAN+rVV10 relaxations with the treatment undone, in our DFT code (72 atoms): 373 s on 16 vCPUs (Intel Xeon 6975P-C).", "r²SCAN+rVV10 relaxations of the surfaces that products leave behind, in our DFT code, with other functionals' single points, 2 runs (71 to 78 atoms): 2,861 to 6,099 s each on 16 vCPUs (AMD EPYC).", "HSE06 single points in our DFT code, from r²SCAN+rVV10's states (71 atoms): 132 s on one H200.", "basin hopping on the learned potentials PET-MAD-XS and PET-MAD-S (1.6), 2 runs (80 atoms): 973 to 1,158 s each on 16 vCPUs (AMD EPYC, Intel Xeon).", "r²SCAN+rVV10 relaxations of a coverage's candidates in our DFT code, with other functionals' single points (80 atoms): 4,409 s on 16 vCPUs (Intel Xeon).", "relaxations with a learned potential, and not DFT, 4 runs (80 atoms): 1 s each on one shared H100.", "HSE06 single points in our DFT code, from r²SCAN+rVV10's states (78 atoms): 8,309 s on 32 vCPUs (Intel Xeon).", "a look for atoms to remove, on the learned potential PET-MAD-S (1.6): 25 s on 16 vCPUs (Intel Xeon)."]}